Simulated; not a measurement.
{"formula": "PtGeSe", "space_group": "Pca2_1", "property": "lattice thermal conductivity", "of": {"temperature_K": 300}, "method": {"name": "the phonons' Boltzmann equation with three-phonon, four-phonon and isotope scattering, and wave-like tunnelling between branches, on forces from r²SCAN", "program": "The DFT code, phono3py 4.13 and FourPhonon 1.3, with our own scripts for the force constants", "known_error": "In our test of r²SCAN near 300 K on 44 crystals that are bonded in three dimensions, it lay typically 13% above single crystals' measured values and 50% above polycrystals', and one in ten was off by a factor of 2."}, "notes": ["The conductivity is a mean over directions, for the perfect lattice as it is at 0 K, whether or not that survives to this temperature.", "The force constants were fitted to the forces in 118 randomly displaced supercells, with Born charges found by perturbation theory with r²SCAN.", "The strongest bonds set the cubic forces' share, which says little of a loosely held atom.", "The carriers' medians are weighted by the heat that each mode carries, and that of the free path needn't be the product of the other two. These medians follow whichever modes still carry the heat, so more scattering can raise them.", "Branches are counted from the lowest at each wavevector.", "The phonons' mesh has 729 wavevectors, and a listed mode's share of the heat is that of all its equivalent wavevectors together. The modes nearest Γ also stand for the longer waves that the mesh misses, so their shares, and those of the lowest frequencies, depend on the mesh.", "The grains' walls are taken to scatter every phonon. The values by axis within one grain include tunnelling.", "The crystal is taken as perfectly ordered, and any mixing of its elements on one kind of site, as in a solid solution, would usually lower the conductivity, and greatly if their masses differ widely.", "Wavevectors q are in the reciprocal axes of the conventional cell.", "The values leave out spin–orbit coupling."], "values": {"conductivity_W_per_m_K": 15, "conductivity_by_axis_W_per_m_K": {"a": 16, "b": 12, "c": 17}, "isotopically_pure_conductivity_W_per_m_K": 16, "conductivity_in_100_nm_grains_W_per_m_K": 7.0, "conductivity_by_axis_within_one_100_nm_grain_W_per_m_K": {"a": 7.4, "b": 5.7, "c": 8.0}, "frequency_below_which_heat_is_carried_in_100_nm_grains_cm-1": {"50%": 70, "90%": 129}, "percent_of_heat_by_the_lowest_three_branches_in_100_nm_grains": 69, "lattice_thermal_diffusivity_mm2_per_s": 7.2, "isochoric_heat_capacity_MJ_per_m3_K": 2.09, "heat_carriers": {"median_free_path_nm": 130, "median_speed_km_per_s": 2.5, "median_lifetime_ps": 45, "percent_of_heat_capacity_that_carries_half_the_heat": 1.3}, "frequency_below_which_heat_is_carried_cm-1": {"50%": 58, "90%": 106}, "percent_of_heat_by_frequency_cm-1": {"0 to 40": 26, "40 to 60": 26, "60 to 80": 27, "80 to 100": 10, "100 to 120": 5, "120 to 140": 3, "over 140": 4}, "percent_of_heat_by_branch": {"1": 29, "2": 26, "3": 28, "4": 4, "5": 2, "6": 1, "7 to 36": 10}, "modes_that_carry_the_most_heat": [{"branch": 3, "at": "q = (1/9, 1/9, 1/9)", "equivalent_wavevectors": 8, "frequency_cm-1": 48, "speed_km_per_s": 4.3, "lifetime_ps": 73, "percent_of_heat": 2.7}, {"branch": 3, "at": "q = (0, 0, 1/9)", "equivalent_wavevectors": 2, "frequency_cm-1": 32, "speed_km_per_s": 5.0, "lifetime_ps": 140, "percent_of_heat": 2.3}, {"branch": 3, "at": "q = (1/9, 0, 1/9)", "equivalent_wavevectors": 4, "frequency_cm-1": 41, "speed_km_per_s": 4.6, "lifetime_ps": 97, "percent_of_heat": 2.2}, {"branch": 3, "at": "q = (1/9, 0, 0)", "equivalent_wavevectors": 2, "frequency_cm-1": 31, "speed_km_per_s": 5.0, "lifetime_ps": 130, "percent_of_heat": 2.0}, {"branch": 3, "at": "q = (0, 1/9, 1/9)", "equivalent_wavevectors": 4, "frequency_cm-1": 40, "speed_km_per_s": 4.5, "lifetime_ps": 81, "percent_of_heat": 1.8}, {"branch": 3, "at": "q = (1/9, 1/9, 0)", "equivalent_wavevectors": 4, "frequency_cm-1": 40, "speed_km_per_s": 4.5, "lifetime_ps": 81, "percent_of_heat": 1.8}, {"branch": 2, "at": "q = (1/9, 1/9, 1/9)", "equivalent_wavevectors": 8, "frequency_cm-1": 31, "speed_km_per_s": 2.9, "lifetime_ps": 91, "percent_of_heat": 1.5}, {"branch": 3, "at": "q = (0, 1/9, 0)", "equivalent_wavevectors": 2, "frequency_cm-1": 30, "speed_km_per_s": 4.9, "lifetime_ps": 98, "percent_of_heat": 1.5}], "heat_capacity_weighted_anharmonic_linewidth_percent_of_frequency": 0.32, "cubic_forces_at_classical_thermal_displacements_percent_of_harmonic": 13, "four_phonon_percent_of_heat_carrying_phonons_scattering": 2, "tunnelling_percent_of_conductivity": 0}, "structure": {"cell": {"a": 6.054, "b": 6.111, "c": 6.025}, "sites": [["Pt", "4a", -0.0095, 0.2605, 0], ["Ge", "4a", 0.1177, 0.6253, 0.1212], ["Se", "4a", 0.1166, 0.1368, 0.3886]], "relaxed_in": "r²SCAN", "starting_structure": "a measured one from the Crystallography Open Database"}, "ground_state": {"method": "r²SCAN", "program": "dft", "energy_above_hull_meV_per_atom": 0, "magnetic_order": "none"}, "notes_on_the_results": {"notes": ["The conductivity would be 2% higher without four-phonon scattering, and 1% lower in the relaxation-time approximation.", "Our own correction for the longest sound waves, which phono3py's mesh samples poorly, gives 10% of the conductivity.", "By the fitted force constants, the lowest optical mode at Γ is 100 cm⁻¹, moving the atoms mostly along c, with 64% of its kinetic energy on Pt, 20% on Ge and 16% on Se; and the lowest mode of the waves that double the cell, at q = (0, 1/2, 0), is 59 cm⁻¹, moving the atoms mostly along a, with 59% of its kinetic energy on Pt, 29% on Ge and 12% on Se. A mode can be low because its atoms are heavy, so these shares needn't show which atom is held most loosely.", "A separate calculation of its harmonic spectrum, by frozen waves, found no imaginary mode at its own wavevectors.", "The remaining notes are on the crystal's structure and ground state.", "At its size, the gap in r²SCAN is typically 20 to 40% too narrow, by our tests, and can be under half the real one."]}, "run_times": {"this_property": ["Drawing of randomly displaced supercells: 1 s on 4 vCPUs (AMD EPYC).", "r²SCAN single point, 96 runs: from 11 s (48 atoms, 2×2×2 k-mesh) to 54 s (60 atoms, 18 k-points) on 16 vCPUs (AMD EPYC), summing to 33 min.", "r²SCAN single point, 26 runs: from 22 s (36 atoms, 2×2×2 k-mesh) to 51 s (48 atoms, 6 k-points) on 4 vCPUs (AMD EPYC), summing to 16 min.", "r²SCAN DFPT permittivity and Born charges with their ground state (12 atoms, 96 k-points, 8×8×8 k-mesh for the density and further k-points of its own for the field's response): 2.2 min on 16 vCPUs (AMD EPYC).", "phono3py and FourPhonon, phonon Boltzmann transport with three-phonon scattering and randomly sampled four-phonon processes, after a fit of force constants to given forces (12 atoms, 729 three-phonon q-points): 5.2 min on 16 vCPUs (Intel Xeon).", "Together these used 12 vCPU-hours."]}}